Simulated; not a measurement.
{"material": "amorphous Hf₀.₈Be₀.₂O₁.₁N₀.₄₇ on Si", "family": "amorphous insulators on silicon, germanium and other cubic channels", "design": {"channel": "Si", "host": "Hf", "guest": "Be", "share": 0.2, "nitrogen": 0.3}, "what": "one periodic stack of amorphous Hf₀.₈Be₀.₂O₁.₁N₀.₄₇ and Si(001), with two interfaces", "formula": "Be9Hf37N26O60Si88", "method": "A stack is periodic, with two abrupt interfaces on Si(001), and has no native oxide, interlayer, hydrogen or fixed charge. The insulator has just enough extra anions to take the electrons of the faces' cut bonds. The insulator was melted and quenched between the faces by the learned potential PET-MAD, with every mass set to 25 u, under restraints that keep the channel whole, its back bonds free of anions, the anions apart and the film unpolarised. Then r²SCAN relaxed it for up to about eight steps at one k-point, with the channel's inner planes held, and lined up the two sides by the potentials at their atoms. The insulator's edges are medians over 6 cells of the glass alone, which PET-MAD quenched and r²SCAN relaxed. They are from PBE0 with 1/ε∞ of exact exchange, in one snapshot of PET-MAD's zero-point and 300 K vibrations. The channel's edges are HSE06's at r²SCAN's lattice, with the valence edge raised as spin–orbit coupling raises r²SCAN's. The code is our DFT code, but for the channel's lattice and spin–orbit shift and the glass's ε∞, which are VASP's.", "check_against_measurements": {"summary": "This method failed its check, against internal photoemission from one group on 12 channels and photoemission from seven groups on silicon. Between channels, a change in the insulator's conduction edge over the channel's valence edge was 0.68 eV off (root mean square), where 0.5 was allowed and predicting no change gives 0.70. A change of insulator was 0.69 eV off for electrons, against 0.64, and 0.87 for holes, against 0.92. Without silica, both were about twice as far off as predicting no change. Against internal photoemission, the conduction edges of insulators other than silica lay 0.5 eV too low on silicon, on average, and 0.5 eV too high on germanium. Barriers for holes were 0.7 eV too high on average, and Al₂O₃'s and HfO₂'s on silicon 0.9 to 2.3 eV too high. Nine of the alloy channels weren't compared, SiGe among them. The channel's gap, which the barrier for electrons subtracts, is unchecked, as are the density, the permittivity and the bonds.", "properties": {}}, "caveats": ["The potential feels no long-range field, and it sets where the ions near the interface end up, and so the interface's dipole. Melting eight pairs again in r²SCAN moved their mean barriers by up to 0.7 eV, and the standard errors leave that out.", "A stack has a gap if r²SCAN gives it over 0.3 eV at its one k-point. The others are averaged in, and the mean is unsound if they are the majority.", "By our own rule, a cell is partly crystallised if its cations' strongest Bragg peak is over half a perfect crystal's. Glassy ones have 0.15 to 0.4 of it, and some lie between.", "The hybrid's gaps of these glasses can miss those of real films by about 2 eV either way. Silica's is 9.9 eV against a measured 8.9 (Afanas'ev and Stesmans, 2000)."], "against_photoemission": "This very pair wasn't compared. In the check's HfO₂ on Si, the insulator's conduction edge over the channel's valence edge is 0.65 eV below the median of 3 series of measurements (whose values span 0.1 eV), and the barrier for holes is 1.12 eV above the median of 6 series of measurements (whose values span 0.6 eV). In the check's Hf₀.₉Si₀.₁O₂ on Si, the insulator's conduction edge over the channel's valence edge is 0.25 eV below one group's measured value, and the barrier for holes is 0.63 eV above one group's measured value. Nitrogen moves the valence edge, and this design may miss by another amount.", "this_stack": {"electron_barrier_ev": 0.827, "hole_barrier_ev": 2.351, "r2scan_gap_at_one_k_point_ev": 1.178}, "mean_of_all_stacks": {"electron_barrier_ev": 1.17, "hole_barrier_ev": 2.009, "percent_with_a_gap": 80.0}, "partly_crystallised": false, "strongest_bragg_peak_of_the_cations": 0.224, "mean_atom_of_the_channel_faces": {"bonds_to_insulator_anions": 2.0, "bonds_to_insulator_cations": 0.125, "bonds_along_the_face": 0.0, "share_with_under_four_bonds": 0.0}, "largest_force_left_ev_angstrom": 0.309, "quench_ps": 14.1, "structure_from_learned_potential": {"lattice_angstrom": [[10.88, 0.0, 0.0], [0.0, 10.88, 0.0], [0.0, 0.0, 29.682]], "sites_fractional": [["Si", 0.024, 0.0242, 0.4595], ["Si", 0.2457, 0.2413, 0.4613], ["Si", 0.0263, 0.5172, 0.4588], ["Si", 0.2215, 0.735, 0.464], ["Si", 0.5172, 0.0376, 0.456], ["Si", 0.7162, 0.2501, 0.461], ["Si", 0.5151, 0.5303, 0.4585], ["Si", 0.7295, 0.7252, 0.4623], ["Si", 0.1334, 0.3787, 0.4139], ["Si", 0.3785, 0.1371, 0.4092], ["Si", 0.1217, 0.8745, 0.414], ["Si", 0.3695, 0.6368, 0.4155], ["Si", 0.6161, 0.3829, 0.4107], ["Si", 0.8726, 0.1372, 0.4186], ["Si", 0.6243, 0.8754, 0.4165], ["Si", 0.8743, 0.6226, 0.415], ["Si", 0.0012, 0.2524, 0.3689], ["Si", 0.251, 1.0, 0.3677], ["Si", 0.9966, 0.7495, 0.3678], ["Si", 0.2564, 0.5026, 0.3677], ["Si", 0.5012, 0.2563, 0.3639], ["Si", 0.7536, 0.0012, 0.3702], ["Si", 0.4998, 0.7547, 0.3681], ["Si", 0.752, 0.5008, 0.367], ["Si", 0.125, 0.125, 0.3207], ["Si", 0.375, 0.375, 0.3207], ["Si", 0.125, 0.625, 0.3207], ["Si", 0.375, 0.875, 0.3207], ["Si", 0.625, 0.125, 0.3207], ["Si", 0.875, 0.375, 0.3207], ["Si", 0.625, 0.625, 0.3207], ["Si", 0.875, 0.875, 0.3207], ["Si", 0.0, 0.0, 0.2749], ["Si", 0.25, 0.25, 0.2749], ["Si", 0.0, 0.5, 0.2749], ["Si", 0.25, 0.75, 0.2749], ["Si", 0.5, 0.0, 0.2749], ["Si", 0.75, 0.25, 0.2749], ["Si", 0.5, 0.5, 0.2749], ["Si", 0.75, 0.75, 0.2749], ["Si", 0.125, 0.375, 0.2291], ["Si", 0.375, 0.125, 0.2291], ["Si", 0.125, 0.875, 0.2291], ["Si", 0.375, 0.625, 0.2291], ["Si", 0.625, 0.375, 0.2291], ["Si", 0.875, 0.125, 0.2291], ["Si", 0.625, 0.875, 0.2291], ["Si", 0.875, 0.625, 0.2291], ["Si", 0.0, 0.25, 0.1833], ["Si", 0.25, 0.0, 0.1833], ["Si", 0.0, 0.75, 0.1833], ["Si", 0.25, 0.5, 0.1833], ["Si", 0.5, 0.25, 0.1833], ["Si", 0.75, 0.0, 0.1833], ["Si", 0.5, 0.75, 0.1833], ["Si", 0.75, 0.5, 0.1833], ["Si", 0.125, 0.125, 0.1374], ["Si", 0.375, 0.375, 0.1374], ["Si", 0.125, 0.625, 0.1374], ["Si", 0.375, 0.875, 0.1374], ["Si", 0.625, 0.125, 0.1374], ["Si", 0.875, 0.375, 0.1374], ["Si", 0.625, 0.625, 0.1374], ["Si", 0.875, 0.875, 0.1374], ["Si", 0.0063, 0.9931, 0.0908], ["Si", 0.2479, 0.2539, 0.0907], ["Si", 0.9985, 0.4955, 0.0897], ["Si", 0.2534, 0.7498, 0.0902], ["Si", 0.5009, 0.9957, 0.0921], ["Si", 0.7545, 0.2496, 0.0896], ["Si", 0.5016, 0.4955, 0.0908], ["Si", 0.7519, 0.7497, 0.0908], ["Si", 0.1177, 0.3671, 0.0412], ["Si", 0.3784, 0.1257, 0.0483], ["Si", 0.1339, 0.8751, 0.0416], ["Si", 0.3756, 0.618, 0.0454], ["Si", 0.6311, 0.3785, 0.0424], ["Si", 0.884, 0.1184, 0.0456], ["Si", 0.6201, 0.8676, 0.0447], ["Si", 0.8774, 0.6266, 0.0439], ["Si", 0.0169, 0.2137, 0.9925], ["Si", 0.2397, 0.0306, 0.9981], ["Si", 0.0264, 0.7263, 0.9979], ["Si", 0.2294, 0.5148, 0.9995], ["Si", 0.5285, 0.2207, 0.0033], ["Si", 0.739, 0.0085, 0.0037], ["Si", 0.5112, 0.7258, 0.9975], ["Si", 0.725, 0.5349, 0.997], ["Hf", 0.1746, 0.5161, 0.6348], ["Hf", 0.1899, 0.2888, 0.8068], ["Be", 0.8269, 0.0311, 0.7456], ["N", 0.5512, 0.1428, 0.765], ["N", 0.6558, 0.7255, 0.7837], ["O", 0.9882, 0.5681, 0.6323], ["O", 0.1112, 0.1802, 0.8551], ["O", 0.9035, 0.277, 0.8453], ["O", 0.0651, 0.6407, 0.7155], ["O", 0.4614, 0.2356, 0.9535], ["N", 0.7855, 0.5061, 0.8527], ["N", 0.608, 0.612, 0.6125], ["N", 0.2609, 0.3465, 0.6185], ["Be", 0.6137, 0.8896, 0.7785], ["Hf", 0.4937, 0.3412, 0.7572], ["Be", 0.5509, 0.632, 0.7638], ["Hf", 0.3763, 0.5731, 0.841], ["N", 0.2768, 0.7926, 0.5133], ["O", 0.9865, 0.4368, 0.5017], ["O", 0.9276, 0.259, 0.951], ["Hf", 0.853, 0.3923, 0.7956], ["N", 0.0965, 0.4, 0.6892], ["Hf", 0.6946, 0.7766, 0.7136], ["O", 0.0221, 0.4732, 0.9011], ["Hf", 0.6517, 0.5929, 0.9027], ["O", 0.0534, 0.9517, 0.7946], ["O", 0.4889, 0.2724, 0.8336], ["O", 0.7438, 0.9227, 0.7509], ["Hf", 0.4485, 0.089, 0.8251], ["O", 0.6799, 0.3377, 0.7829], ["N", 0.9924, 0.7405, 0.8505], ["O", 0.8153, 0.5072, 0.5586], ["N", 0.6193, 0.6334, 0.9728], ["O", 0.3235, 0.0065, 0.95], ["Hf", 0.019, 0.7605, 0.6617], ["Hf", 0.6055, 0.8011, 0.6031], ["Hf", 0.3724, 0.8342, 0.7074], ["O", 0.5166, 0.68, 0.713], ["O", 0.806, 0.8075, 0.4987], ["O", 0.3403, 0.5621, 0.594], ["O", 0.3776, 0.9984, 0.6834], ["Hf", 0.1693, 0.0231, 0.748], ["N", 0.1343, 0.6234, 0.9782], ["O", 0.6411, 0.1225, 0.9848], ["N", 0.7276, 0.7569, 0.8742], ["O", 0.4626, 0.4603, 0.5067], ["Hf", 0.1145, 0.0196, 0.6355], ["O", 0.2904, 0.5688, 0.6863], ["N", 0.166, 0.1383, 0.6893], ["O", 0.2421, 0.6769, 0.8764], ["O", 0.541, 0.446, 0.6953], ["Be", 0.4145, 0.8559, 0.5126], ["Hf", 0.2951, 0.7892, 0.5825], ["O", 0.0003, 0.984, 0.5122], ["N", 0.9643, 0.9055, 0.6187], ["N", 0.7405, 0.3399, 0.5071], ["N", 0.2922, 0.2474, 0.518], ["O", 0.1613, 0.7104, 0.62], ["O", 0.526, 0.8996, 0.7351], ["O", 0.8147, 0.1327, 0.7811], ["O", 0.2738, 0.4149, 0.8523], ["N", 0.1293, 0.1187, 0.9708], ["Hf", 0.8168, 0.0415, 0.6409], ["O", 0.7966, 0.0289, 0.8642], ["O", 0.7777, 0.7606, 0.5845], ["N", 0.5096, 0.4684, 0.8853], ["O", 0.8659, 0.5616, 0.7651], ["O", 0.1424, 0.8918, 0.6872], ["O", 0.2913, 0.446, 0.9557], ["Hf", 0.3708, 0.3564, 0.9078], ["Hf", 0.876, 0.8972, 0.5517], ["Hf", 0.9235, 0.5118, 0.701], ["O", 0.4844, 0.5237, 0.7863], ["O", 0.494, 0.7122, 0.864], ["Hf", 0.8789, 0.8605, 0.8996], ["O", 0.9672, 0.1575, 0.6339], ["Hf", 0.4613, 0.5829, 0.6543], ["O", 0.1497, 0.1138, 0.4702], ["N", 0.5172, 0.0359, 0.8962], ["N", 0.3016, 0.3594, 0.7521], ["N", 0.966, 0.7646, 0.9467], ["O", 0.9109, 0.0448, 0.7051], ["N", 0.4239, 0.9958, 0.499], ["O", 0.6607, 0.9018, 0.6595], ["O", 0.5408, 0.361, 0.5888], ["O", 0.2676, 0.8656, 0.7629], ["O", 0.4573, 0.2402, 0.6884], ["Hf", 0.1673, 0.8038, 0.8236], ["O", 0.4364, 0.789, 0.9563], ["Hf", 0.5429, 0.0719, 0.701], ["Hf", 0.2669, 0.0551, 0.5253], ["O", 0.5448, 0.9189, 0.823], ["Hf", 0.4222, 0.8682, 0.8971], ["Be", 0.8644, 0.4128, 0.522], ["O", 0.6877, 0.2757, 0.8918], ["Hf", 0.6412, 0.4732, 0.5371], ["N", 0.6858, 0.1621, 0.6652], ["Be", 0.415, 0.1122, 0.9265], ["Hf", 0.8715, 0.3768, 0.9028], ["Hf", 0.1861, 0.5201, 0.7457], ["Be", 0.5863, 0.3458, 0.8627], ["O", 0.2897, 0.1175, 0.7889], ["O", 0.4199, 0.7708, 0.6409], ["N", 0.8355, 0.693, 0.6805], ["N", 0.2703, 0.9256, 0.8629], ["Hf", 0.175, 0.0613, 0.9019], ["O", 0.7713, 0.4863, 0.946], ["O", 0.0726, 0.4248, 0.7888], ["Hf", 0.3641, 0.3784, 0.5633], ["N", 0.6331, 0.6125, 0.4857], ["O", 0.6225, 0.1356, 0.4736], ["Hf", 0.6853, 0.0994, 0.91], ["Hf", 0.7995, 0.5966, 0.6165], ["Be", 0.6869, 0.1933, 0.779], ["Hf", 0.6264, 0.3315, 0.651], ["O", 0.4798, 0.8159, 0.5566], ["O", 0.058, 0.1804, 0.768], ["Hf", 0.2706, 0.287, 0.6841], ["O", 0.1213, 0.626, 0.4761], ["N", 0.2412, 0.9746, 0.5875], ["Hf", 0.8273, 0.668, 0.8221], ["O", 0.7806, 0.9698, 0.9515], ["O", 0.7555, 0.0085, 0.5772], ["O", 0.8777, 0.3445, 0.7287], ["O", 0.2514, 0.6415, 0.7919], ["O", 0.3258, 0.1777, 0.8891], ["Be", 0.6081, 0.7827, 0.8373], ["Hf", 0.0802, 0.6393, 0.9092], ["Hf", 0.9935, 0.2235, 0.7003], ["O", 0.7805, 0.4362, 0.6547], ["O", 0.0119, 0.9885, 0.8853], ["Hf", 0.953, 0.0968, 0.8299]]}, "structure_after_r2scan": {"lattice_angstrom": [[10.88, 0.0, 0.0], [0.0, 10.88, 0.0], [0.0, 0.0, 29.682]], "sites_fractional": [["Si", 0.0248, 0.0247, 0.4584], ["Si", 0.2467, 0.2403, 0.4611], ["Si", 0.0277, 0.521, 0.4609], ["Si", 0.2239, 0.7396, 0.464], ["Si", 0.5187, 0.0358, 0.4571], ["Si", 0.7212, 0.2446, 0.4573], ["Si", 0.5128, 0.5304, 0.4569], ["Si", 0.729, 0.7236, 0.4609], ["Si", 0.1313, 0.3799, 0.4153], ["Si", 0.3795, 0.1348, 0.4099], ["Si", 0.1222, 0.8754, 0.4135], ["Si", 0.3683, 0.6387, 0.415], ["Si", 0.6154, 0.3812, 0.4102], ["Si", 0.8752, 0.1348, 0.4164], ["Si", 0.622, 0.874, 0.4165], ["Si", 0.8758, 0.6223, 0.4155], ["Si", 0.0028, 0.2535, 0.3683], ["Si", 0.2515, 0.0005, 0.3673], ["Si", 0.9972, 0.7489, 0.3675], ["Si", 0.2551, 0.5019, 0.3677], ["Si", 0.5002, 0.2546, 0.3637], ["Si", 0.7526, 0.9992, 0.3696], ["Si", 0.4998, 0.7547, 0.3674], ["Si", 0.7524, 0.5007, 0.367], ["Si", 0.125, 0.125, 0.3207], ["Si", 0.375, 0.375, 0.3207], ["Si", 0.125, 0.625, 0.3207], ["Si", 0.375, 0.875, 0.3207], ["Si", 0.625, 0.125, 0.3207], ["Si", 0.875, 0.375, 0.3207], ["Si", 0.625, 0.625, 0.3207], ["Si", 0.875, 0.875, 0.3207], ["Si", 0.0, 0.0, 0.2749], ["Si", 0.25, 0.25, 0.2749], ["Si", 0.0, 0.5, 0.2749], ["Si", 0.25, 0.75, 0.2749], ["Si", 0.5, 0.0, 0.2749], ["Si", 0.75, 0.25, 0.2749], ["Si", 0.5, 0.5, 0.2749], ["Si", 0.75, 0.75, 0.2749], ["Si", 0.125, 0.375, 0.2291], ["Si", 0.375, 0.125, 0.2291], ["Si", 0.125, 0.875, 0.2291], ["Si", 0.375, 0.625, 0.2291], ["Si", 0.625, 0.375, 0.2291], ["Si", 0.875, 0.125, 0.2291], ["Si", 0.625, 0.875, 0.2291], ["Si", 0.875, 0.625, 0.2291], ["Si", 0.0, 0.25, 0.1833], ["Si", 0.25, 0.0, 0.1833], ["Si", 0.0, 0.75, 0.1833], ["Si", 0.25, 0.5, 0.1833], ["Si", 0.5, 0.25, 0.1833], ["Si", 0.75, 0.0, 0.1833], ["Si", 0.5, 0.75, 0.1833], ["Si", 0.75, 0.5, 0.1833], ["Si", 0.125, 0.125, 0.1374], ["Si", 0.375, 0.375, 0.1374], ["Si", 0.125, 0.625, 0.1374], ["Si", 0.375, 0.875, 0.1374], ["Si", 0.625, 0.125, 0.1374], ["Si", 0.875, 0.375, 0.1374], ["Si", 0.625, 0.625, 0.1374], ["Si", 0.875, 0.875, 0.1374], ["Si", 0.0054, 0.9942, 0.091], ["Si", 0.2465, 0.2547, 0.0908], ["Si", 0.9979, 0.4957, 0.0899], ["Si", 0.2519, 0.7503, 0.0903], ["Si", 0.5002, 0.9962, 0.0924], ["Si", 0.7528, 0.2501, 0.09], ["Si", 0.5, 0.497, 0.0909], ["Si", 0.7508, 0.7498, 0.0911], ["Si", 0.1155, 0.3672, 0.0408], ["Si", 0.3754, 0.1247, 0.0486], ["Si", 0.1313, 0.8753, 0.0415], ["Si", 0.372, 0.6178, 0.0451], ["Si", 0.6285, 0.3784, 0.0425], ["Si", 0.8807, 0.1186, 0.046], ["Si", 0.6173, 0.8669, 0.045], ["Si", 0.8748, 0.6257, 0.0442], ["Si", 0.0122, 0.2135, 0.9931], ["Si", 0.2364, 0.0313, 0.9985], ["Si", 0.0217, 0.7268, 0.9983], ["Si", 0.2254, 0.5157, 0.9991], ["Si", 0.5237, 0.2211, 0.004], ["Si", 0.7347, 0.0088, 0.0047], ["Si", 0.5082, 0.726, 0.9982], ["Si", 0.7221, 0.5344, 0.9974], ["Hf", 0.1626, 0.5134, 0.6333], ["Hf", 0.181, 0.292, 0.8075], ["Be", 0.8193, 0.027, 0.7455], ["N", 0.5423, 0.1465, 0.7648], ["N", 0.6455, 0.7267, 0.7831], ["O", 0.9764, 0.5681, 0.6337], ["O", 0.1036, 0.1814, 0.8556], ["O", 0.8964, 0.2792, 0.8449], ["O", 0.0629, 0.6441, 0.7153], ["O", 0.4573, 0.2353, 0.9537], ["N", 0.7775, 0.509, 0.8528], ["N", 0.6095, 0.6555, 0.6288], ["N", 0.2535, 0.3474, 0.6169], ["Be", 0.6078, 0.888, 0.7769], ["Hf", 0.4863, 0.346, 0.7569], ["Be", 0.5378, 0.6351, 0.7653], ["Hf", 0.3688, 0.5744, 0.8425], ["N", 0.2781, 0.7993, 0.5134], ["O", 0.9895, 0.4514, 0.5069], ["O", 0.9232, 0.2571, 0.951], ["Hf", 0.8436, 0.3962, 0.7965], ["N", 0.0866, 0.4003, 0.6886], ["Hf", 0.6779, 0.7727, 0.7102], ["O", 0.0161, 0.473, 0.9011], ["Hf", 0.6457, 0.5948, 0.9036], ["O", 0.0434, 0.9552, 0.7948], ["O", 0.485, 0.271, 0.8359], ["O", 0.7357, 0.9186, 0.7481], ["Hf", 0.4418, 0.0894, 0.8259], ["O", 0.6727, 0.3388, 0.7827], ["N", 0.9833, 0.7423, 0.8515], ["O", 0.7991, 0.4938, 0.5623], ["N", 0.6166, 0.6332, 0.9741], ["O", 0.3183, 0.0051, 0.95], ["Hf", 0.0124, 0.7625, 0.6613], ["Hf", 0.6236, 0.8267, 0.5993], ["Hf", 0.3592, 0.8409, 0.7099], ["O", 0.4924, 0.6835, 0.7167], ["O", 0.8013, 0.8097, 0.4975], ["O", 0.3371, 0.5657, 0.5935], ["O", 0.3633, 0.0089, 0.6881], ["Hf", 0.1616, 0.0292, 0.7487], ["N", 0.1291, 0.6242, 0.9782], ["O", 0.6367, 0.1231, 0.9859], ["N", 0.7186, 0.759, 0.8741], ["O", 0.4599, 0.4595, 0.5051], ["Hf", 0.1098, 0.0239, 0.6356], ["O", 0.2794, 0.552, 0.6849], ["N", 0.157, 0.1442, 0.6897], ["O", 0.2329, 0.679, 0.8765], ["O", 0.5304, 0.4519, 0.6963], ["Be", 0.4179, 0.8564, 0.5161], ["Hf", 0.2862, 0.7896, 0.5835], ["O", 0.9963, 0.9841, 0.5108], ["N", 0.9597, 0.911, 0.6182], ["N", 0.7554, 0.3316, 0.5035], ["N", 0.2936, 0.2481, 0.5178], ["O", 0.1458, 0.7065, 0.6162], ["O", 0.5187, 0.9026, 0.7342], ["O", 0.8051, 0.1287, 0.781], ["O", 0.2681, 0.4148, 0.8527], ["N", 0.1253, 0.1187, 0.9717], ["Hf", 0.8129, 0.0472, 0.6413], ["O", 0.7903, 0.0326, 0.8657], ["O", 0.7854, 0.7501, 0.5804], ["N", 0.5043, 0.4705, 0.886], ["O", 0.8602, 0.5655, 0.766], ["O", 0.1345, 0.8958, 0.6868], ["O", 0.2877, 0.4477, 0.955], ["Hf", 0.3671, 0.3551, 0.9081], ["Hf", 0.8769, 0.8935, 0.5507], ["Hf", 0.9171, 0.5152, 0.7024], ["O", 0.4756, 0.5243, 0.7878], ["O", 0.4862, 0.7143, 0.8639], ["Hf", 0.8722, 0.8611, 0.9004], ["O", 0.9578, 0.1638, 0.6338], ["Hf", 0.4494, 0.5954, 0.6554], ["O", 0.1509, 0.1128, 0.4705], ["N", 0.5115, 0.0368, 0.8961], ["N", 0.294, 0.3595, 0.7525], ["N", 0.959, 0.7646, 0.9472], ["O", 0.9013, 0.0471, 0.7045], ["N", 0.4303, 0.9966, 0.502], ["O", 0.6536, 0.9124, 0.6598], ["O", 0.5396, 0.3715, 0.5884], ["O", 0.2541, 0.8691, 0.7649], ["O", 0.4522, 0.2449, 0.6873], ["Hf", 0.1593, 0.8076, 0.8245], ["O", 0.4342, 0.7887, 0.9566], ["Hf", 0.5355, 0.0742, 0.7013], ["Hf", 0.269, 0.0543, 0.5255], ["O", 0.5399, 0.9209, 0.8218], ["Hf", 0.4166, 0.8695, 0.8979], ["Be", 0.8685, 0.4107, 0.5246], ["O", 0.6825, 0.2774, 0.893], ["Hf", 0.6434, 0.4545, 0.5305], ["N", 0.6782, 0.166, 0.6644], ["Be", 0.4085, 0.1126, 0.9267], ["Hf", 0.8663, 0.3758, 0.9037], ["Hf", 0.1812, 0.5231, 0.7462], ["Be", 0.5812, 0.3472, 0.864], ["O", 0.281, 0.1205, 0.7901], ["O", 0.3801, 0.7715, 0.6464], ["N", 0.8333, 0.6986, 0.6818], ["N", 0.265, 0.9281, 0.863], ["Hf", 0.1684, 0.0628, 0.9023], ["O", 0.7679, 0.4869, 0.9463], ["O", 0.0659, 0.4283, 0.7883], ["Hf", 0.3606, 0.3841, 0.5626], ["N", 0.6345, 0.6074, 0.4838], ["O", 0.6268, 0.1333, 0.4729], ["Hf", 0.6785, 0.1014, 0.9114], ["Hf", 0.7883, 0.5974, 0.6189], ["Be", 0.6795, 0.1947, 0.7785], ["Hf", 0.6149, 0.3345, 0.652], ["O", 0.4745, 0.8166, 0.5621], ["O", 0.0489, 0.1831, 0.7683], ["Hf", 0.2639, 0.291, 0.6834], ["O", 0.1239, 0.6305, 0.4766], ["N", 0.2356, 0.9771, 0.5876], ["Hf", 0.818, 0.672, 0.8221], ["O", 0.7747, 0.9704, 0.9523], ["O", 0.7399, 0.987, 0.5784], ["O", 0.8703, 0.3482, 0.7296], ["O", 0.2466, 0.6437, 0.7921], ["O", 0.3194, 0.177, 0.8895], ["Be", 0.5996, 0.7841, 0.8367], ["Hf", 0.0726, 0.6393, 0.9095], ["Hf", 0.9847, 0.2279, 0.7008], ["O", 0.7664, 0.44, 0.6576], ["O", 0.0069, 0.988, 0.8854], ["Hf", 0.945, 0.0973, 0.8304]]}, "definitions": "The barrier for holes is the channel's valence edge less the insulator's, and that for electrons is the insulator's conduction edge less the channel's. By our own rule, the glass's valence edge passes over one filled level for every 20 anions, which in oxides usually puts it 0.2 to 0.7 eV under the highest, and with nitrogen can put it further. Its conduction edge passes over up to as many empty levels that are spread over fewer than ten atoms.", "run_times": ["r²SCAN and HSE06 on the channel's crystal in our DFT code (8 atoms): 26 s on 16 vCPUs (Intel Xeon).", "melt, quench and vibrations of the glass with PET-MAD, 6 runs (108 atoms): 1,067 to 4,446 s each on 4 vCPUs (AMD EPYC, Intel Xeon).", "r²SCAN relaxation of the glass in our DFT code, 6 runs (108 atoms): 284 to 1,120 s each on 16 vCPUs (AMD EPYC, Intel Xeon).", "levels of the glass in our DFT code, once with HSE06 and twice with dielectric-dependent PBE0, 6 runs (108 atoms): 566 to 834 s each on 16 vCPUs (AMD EPYC, Intel Xeon).", "melt and quench of the insulator on the channel with PET-MAD, 10 runs (220 atoms): 476 to 1,952 s each on 16 vCPUs (AMD EPYC, Intel Xeon).", "r²SCAN relaxation of the stack in our DFT code, 10 runs (220 atoms): 134 to 892 s each on 16 vCPUs (AMD EPYC, Intel Xeon)."]}